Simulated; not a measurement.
{"formula": "TlSnVF6", "space_group": "P1", "property": "refractive index and optical absorption", "method": {"name": "r²SCAN+U by independent particles, moved to HSE06's gap, without excitons, local fields, phonons or spin–orbit coupling", "program": "dft", "known_error": "We have no test on magnets, and in our tests on 54 other crystals with direct gaps over 1.2 eV, it missed the refractive index measured below the gap by 3% on average."}, "notes": ["In a magnet one shift for all transitions is crude, and those within an ion's own shell, which colour many such crystals, are missing. If p, d or f levels of Tl form a band edge, spin–orbit coupling mixes them, which can brighten a weak or forbidden transition, though not one that parity forbids, and can shrink the spread between polarisations.", "The onsets share the error of HSE06's gap. In our tests on 44 magnetic insulators of 3d metals, HSE06 missed the measured gap, mostly an edge of absorption, by 0.7 eV on average, and was usually too wide.", "Coordinates of k are in the reciprocal axes of the conventional cell.", "The remaining notes are on the crystal's structure and ground state.", "In our tests on five chlorides and bromides, the gap in r²SCAN with a U was up to 1.5 eV too narrow. We have tested no fluoride, whose gap may be several eV too narrow.", "r²SCAN+U can choose the wrong magnetic order, or give one to a crystal that really has none."], "caution": "Some of these results are doubtful; see the notes after them.", "structure": {"cell": {"a": 5.052, "b": 5.766, "c": 5.699, "alpha": 116.87, "beta": 89.54, "gamma": 90.41}, "sites": [["Tl", "1a", 0, 0, 0], ["Sn", "1a", 0.4955, 0.3336, 0.6454], ["V", "1a", 0.596, 0.669, 0.3522], ["F", "1a", 0.334, 0.8214, 0.2425], ["F", "1a", 0.4307, 0.7838, 0.6924], ["F", "1a", 0.4137, 0.3285, 0.2529], ["F", "1a", 0.7825, 0.0162, 0.4874], ["F", "1a", 0.7806, 0.5294, 0.0216], ["F", "1a", 0.8263, 0.5013, 0.5147]], "relaxed_in": "r²SCAN+U (U = 1 eV on V)", "starting_structure": "a calculated one from the Alexandria database"}, "values": {"refractive_index_at_long_wavelengths": 1.7, "electronic_permittivity": 2.89, "refractive_index_at_589_nm": 1.73, "refractive_index_at_589_nm_by_polarisation": {"at 25° from a": 1.7, "at 60° from b": 1.73, "at 28° from c": 1.76}, "birefringence_at_long_wavelengths": 0.056, "birefringence_at_589_nm": 0.06, "abbe_number": 39, "onset_of_direct_absorption_at_1_per_μm_eV": 3.61, "onset_above_band_gap_eV": 0.14, "onset_of_direct_absorption_at_10_per_μm_eV": 6.66, "direct_absorption_at_589_nm_per_μm": 0, "efficiency_of_an_ideal_solar_cell_0.5_μm_thick_by_direct_absorption_percent": 0.3}, "ground_state": {"method": "r²SCAN+U", "program": "dft", "energy_above_hull_meV_per_atom": 42, "magnetic_order": "ferromagnetic", "kind_of_order_is_decided_in_this_method": false}, "notes_on_the_results": {"notes": ["Every transition is moved up by 1.66 eV, which makes the least direct gap 3.58 eV, as in HSE06. The band gap in HSE06 is 3.47 eV, and without phonons nothing is absorbed between the two.", "The transition across r²SCAN+U's least direct gap, at the zone-boundary point k = (0.5, −0.5, 0.5), is forbidden or nearly so: its Kane energy 2|p|²/m is under 0.01 eV. The first transition at that point whose mean Kane energy is 1 eV or more lies 2.81 eV higher.", "Some polarisation reaches 1 per μm at 3.59 eV, but from 3.69 to 4.96 eV none does, and only at 5.03 eV do they all. The first polarisation lies nearly perpendicular to the ab plane and the last at 18° from a, 75° apart. In between, the strongest absorption falls back to 0.00 per μm, at 3.93 eV.", "Up to 11 eV, the mean ε₂, smoothed by 0.1 eV, has 6 peaks, of which the lowest in energy and the most prominent are 0.24 at 5.2 eV, 3.9 at 7.7 eV, 3.9 at 8.3 eV and 4.4 at 9.9 eV.", "A weaker band lies below the main absorption, and the onset at 1 per μm may be either's.", "The remaining notes are on the crystal's structure and ground state.", "The crystal's relaxation moved far from the starting structure.", "The magnetic order is undecided, since the lowest states are too close to rank with confidence.", "The gap depends on the order: in r²SCAN+U and on the same k-points, another state, with opposed spins and no net moment, has a gap that is 0.06 eV wider."]}, "run_times": {"this_property": ["HSE06 single point with band energies (9 atoms, 48 k-points, bands at 5 k-points, spin-polarised): 42 s on 16 vCPUs (AMD EPYC).", "r²SCAN+U single point with independent-particle optics (9 atoms, 288 k-points, 78 bands, k·p interpolation between the k-points, spin-polarised): 1.9 min on 16 vCPUs (Intel Xeon).", "r²SCAN+U single point with independent-particle optics (9 atoms, 288 k-points, 1 k-point for the optics, 20 empty bands, spin-polarised): 91 s on 16 vCPUs (Intel Xeon).", "Together these used 66 vCPU-minutes."]}}